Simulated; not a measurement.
{"formula": "K2SrCr2O8", "space_group": "R-3m", "property": "phonon spectrum", "method": {"name": "harmonic phonons by finite displacements in r²SCAN", "program": "Our DFT code for the forces and phonopy 4.13 for the interpolation, with our own scripts for the force constants and sums", "known_error": "In our tests of r²SCAN, 11 of 136 crystals with a measured structure had an imaginary mode, and in 7 crystals whose lowest mode was at 20i to 73i cm⁻¹, VASP's lay within 9 cm⁻¹ of it."}, "notes": ["The force constants are from frozen waves at 4 distinct wavevectors, on a superlattice that is at least 11 Å across.", "The LO–TO splitting is from Born charges and ε∞ found by perturbation theory in our DFT code with r²SCAN.", "The optical frequencies at Γ are without the shift of the longitudinal modes.", "The zone's boundary is listed only where a wave doubles the cell.", "The dispersion's lines are in the reciprocal axes of the conventional cell, and run from Γ up to the wave that doubles the primitive cell. A point with * is interpolated, which is least sure for the lowest branches, and can make a real mode imaginary. At ζ = 0 the longitudinal modes have their shift for that direction.", "A negative frequency is an imaginary one.", "Wavevectors q are in the reciprocal axes of the conventional cell.", "The remaining notes are on the crystal's structure and ground state.", "In a chromate or an alkali metal's vanadate, the gap in r²SCAN can be too wide, as four were by 15 to 23% in our tests."], "caution": "Some of these results are doubtful; see the notes after them.", "structure": {"cell": {"a": 5.641, "c": 21.059}, "sites": [["K", "6c", 0, 0, 0.1986], ["Sr", "3a", 0, 0, 0], ["Cr", "6c", 0, 0, 0.4011], ["O", "6c", 0, 0, 0.3238], ["O", "18h", 0.1591, 0.8409, 0.5735]], "relaxed_in": "r²SCAN", "starting_structure": "a calculated one from the Materials Cloud three-dimensional crystals database, as copied in the data set Massive Atomic Diversity"}, "values": {"has_imaginary_modes": true, "most_imaginary_frequency_cm-1": -58, "most_imaginary_at": "q = (0, 0, 3/2)", "highest_frequency_cm-1": 1011, "optical_frequencies_at_gamma_cm-1": [-53, -53, 103, 103, 106, 112, 112, 114, 125, 125, 132, 142, 142, 164, 164, 165, 176, 181, 364, 364, 375, 375, 396, 396, 418, 418, 418, 436, 909, 909, 909, 909, 912, 920, 962, 966], "highest_longitudinal_frequency_at_gamma_cm-1": 1011, "frequencies_at_zone_boundary_cm-1": {"q = (0, 0, 3/2)": [-58, -58, 50, 50, 72, 72, 90, 107, 113, 123, 123, 130, 130, 139, 139, 143, 152, 164, 164, 190, 197, 370, 370, 370, 370, 397, 397, 417, 417, 433, 435, 904, 904, 914, 914, 917, 920, 962, 1011], "q = (1/2, 0, 1/2)": [-54, 42, 53, 83, 89, 91, 95, 99, 106, 114, 130, 134, 139, 154, 162, 165, 171, 176, 176, 183, 188, 355, 362, 363, 382, 388, 412, 412, 413, 417, 426, 905, 908, 909, 913, 935, 951, 966, 987], "q = (0, 1/2, 1)": [-53, 51, 59, 74, 83, 94, 95, 106, 116, 121, 127, 134, 138, 145, 157, 167, 170, 174, 176, 185, 186, 358, 360, 371, 378, 388, 403, 409, 412, 414, 430, 906, 909, 909, 912, 939, 961, 967, 979]}, "dispersion_cm-1": {"(ζ, 0, 0)": {"ζ = 0": [-53, -23, 0, 0, 0, 103, 103, 106, 112, 114, 125, 125, 127, 132, 142, 142, 164, 165, 176, 181, 214, 364, 364, 375, 376, 396, 398, 417, 418, 418, 436, 909, 909, 909, 913, 920, 962, 966, 984], "ζ = 3/4*": [-55, 32, 44, 52, 77, 85, 106, 106, 115, 125, 127, 130, 137, 139, 150, 157, 166, 166, 167, 173, 201, 363, 366, 368, 376, 392, 404, 414, 415, 420, 431, 903, 904, 914, 915, 930, 944, 958, 997], "ζ = 1*": [-56, -56, 38, 38, 74, 82, 82, 107, 113, 122, 122, 128, 128, 139, 140, 140, 162, 164, 164, 179, 210, 367, 367, 373, 373, 397, 397, 417, 417, 431, 436, 904, 904, 913, 913, 917, 920, 962, 1011], "ζ = 3/2": [-53, 51, 59, 74, 83, 94, 95, 106, 116, 121, 127, 134, 138, 145, 157, 167, 170, 174, 176, 185, 186, 358, 360, 371, 378, 388, 403, 409, 412, 414, 430, 906, 909, 909, 912, 939, 961, 967, 979]}, "(ζ, ζ, 0)": {"ζ = 0": [-53, -23, 0, 0, 0, 103, 103, 106, 112, 114, 125, 125, 127, 132, 142, 142, 164, 165, 176, 181, 214, 364, 364, 375, 376, 396, 398, 417, 418, 418, 436, 909, 909, 909, 913, 920, 962, 966, 984], "ζ = 1/3*": [-32, -30, 72, 89, 89, 94, 98, 102, 116, 118, 128, 129, 148, 154, 160, 167, 169, 170, 177, 182, 182, 359, 365, 368, 376, 392, 405, 405, 409, 418, 426, 902, 904, 915, 916, 948, 960, 961, 974], "ζ = 1/2": [-53, 51, 59, 74, 83, 94, 95, 106, 116, 121, 127, 134, 138, 145, 157, 167, 170, 174, 176, 185, 186, 358, 360, 371, 378, 388, 403, 409, 412, 414, 430, 906, 909, 909, 912, 939, 961, 967, 979]}, "(0, 0, ζ)": {"ζ = 0": [-53, -53, 0, 0, 0, 103, 103, 106, 112, 112, 114, 125, 125, 132, 142, 142, 164, 164, 166, 176, 227, 364, 364, 375, 375, 396, 396, 418, 418, 428, 436, 909, 909, 909, 909, 917, 920, 962, 1011], "ζ = 3/4*": [-55, -55, 29, 29, 58, 89, 89, 106, 113, 120, 120, 126, 126, 137, 141, 141, 164, 164, 168, 174, 217, 366, 366, 374, 374, 396, 396, 417, 417, 430, 436, 905, 905, 913, 913, 917, 920, 962, 1011], "ζ = 3/2": [-58, -58, 50, 50, 72, 72, 90, 107, 113, 123, 123, 130, 130, 139, 139, 143, 152, 164, 164, 190, 197, 370, 370, 370, 370, 397, 397, 417, 417, 433, 435, 904, 904, 914, 914, 917, 920, 962, 1011]}}, "density_of_states": {"bin_width_cm-1": 100, "percent_of_modes": [14, 36, 0, 13, 12, 0, 0, 0, 0, 20, 0], "percent_imaginary": 3.0}, "mean_frequency_cm-1": null, "zero_point_energy_meV_per_atom": null, "vibrational_entropy_J_per_K_mol_atoms": null, "isochoric_heat_capacity_J_per_K_mol_atoms": null}, "ground_state": {"method": "r²SCAN", "program": "our DFT code", "energy_above_hull_meV_per_atom": 0, "magnetic_order": "none"}, "notes_on_the_results": {"notes": ["There are imaginary modes at 4 of the 4 wavevectors that were calculated. The lowest calculated mode is 58i cm⁻¹ at q = (0, 0, 3/2). It has 52% of its kinetic energy on O and 46% on Sr, and moves the atoms mostly perpendicular to c. O moves furthest. So the crystal would distort at 0 K, unless zero-point motion prevents it. Heat can make such a structure stable, which harmonic phonons can't show.", "The sums over the modes don't count as values, since they need every mode to be real. With every imaginary mode, which is 3.0% of all, taken as a real one of the same size, the sums over the zone give a mean frequency of 358 cm⁻¹, a zero-point energy of 66.6 meV per atom, and at 298 K an entropy of 25.7 and a heat capacity of 19.0 J/(K·mol of atoms). The lowest gap in the spectrum runs from 227 to 355 cm⁻¹."]}, "run_times": {"this_property": ["Our DFT code, r²SCAN single point (13 atoms, 128 k-points): 11 s on 4 vCPUs (AMD EPYC).", "Our DFT code, r²SCAN single point, 44 runs: from 10 s (13 atoms, 128 k-points) to 27 s (26 atoms, 64 k-points) on 16 vCPUs (AMD EPYC), summing to 14 min.", "Our DFT code, r²SCAN DFPT permittivity and Born charges with their ground state (13 atoms, 4×4×4 k-mesh, further k-points of its own for the field's response): 10 s on 16 vCPUs (AMD EPYC).", "phonopy, phonon spectrum and thermal properties from given force constants (13 atoms): 4 s on 4 vCPUs (AMD EPYC).", "phonopy, phonon density of states from given force constants (13 atoms): 2 s on 4 vCPUs (AMD EPYC).", "phonopy, phonon dispersion from given force constants (13 atoms): 1 s on 4 vCPUs (AMD EPYC).", "Together these used 3.7 vCPU-hours."]}}